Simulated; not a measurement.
{"formula": "Mo9O26", "space_group": "P2/c", "property": "relaxed structure and formation energy", "method": {"name": "r²SCAN", "program": "dft", "known_error": "On oxides and halides in our tests, it missed measured formation enthalpies by 0.07 eV per atom and volumes by 1% on average. Its competing phases and elements may have used any of our builds. Put on one zero, their energies agreed within 0.13 meV per atom in nine of ten, but about one magnetic run in fifty ended in another state."}, "notes": ["A learned potential took the relaxation's first steps, and DFT finished it. No distortion of lower symmetry was looked for, except any that an order of spins or orbitals brings, so the crystal may be unstable against one.", "The hull is built from a list of measured and predicted phases of these elements, in the same method. Most of those were relaxed by a learned potential and then loosely by DFT, which in a few left the potential's cell as it was.", "In our tests the cohesive energies of 22 transition metals missed by 0.4 eV per atom on average, and a compound carries its elements' errors in proportion.", "A label such as Mo1 counts that element's sites, in the structure's order.", "The formation energy is relative to bcc Mo and O₂ molecules."], "caution": "Some of these results are doubtful; see the notes after them.", "structure": {"cell": {"a": 14.589, "b": 4.078, "c": 16.906, "beta": 95.33}, "sites": [["Mo", "2e", 0, 0.0809, 0.25], ["Mo", "4g", 0.1113, 0.0837, 0.9559], ["Mo", "4g", 0.2213, 0.0887, 0.6621], ["Mo", "4g", 0.3348, 0.0895, 0.3676], ["Mo", "4g", 0.4528, 0.0937, 0.5823], ["O", "2a", 0, 0, 0], ["O", "2e", 0, 0.4966, 0.25], ["O", "4g", 0.0598, -0.0033, 0.3537], ["O", "4g", 0.1138, 0.0122, 0.7062], ["O", "4g", 0.1144, 0.5, 0.9574], ["O", "4g", 0.1722, 0.0078, 0.561], ["O", "4g", 0.2276, 0.4946, 0.1642], ["O", "4g", 0.2333, 0.004, 0.4183], ["O", "4g", 0.2867, 0.0129, 0.2675], ["O", "4g", 0.3391, 0.493, 0.8712], ["O", "4g", 0.3468, 0.012, 0.6229], ["O", "4g", 0.4206, 0.002, 0.4705], ["O", "4g", 0.454, 0.4882, 0.0782], ["O", "4g", 0.4602, 0.011, 0.8351]], "relaxed_in": "r²SCAN", "before_relaxation": {"source": "a calculated one from the Materials Project", "space_group": "P2/c", "cell": {"a": 14.908, "b": 4.107, "c": 17.254, "beta": 95.15}, "sites": [["Mo", "2e", 0, 0.0721, 0.25], ["Mo", "4g", 0.1125, 0.072, 0.9578], ["Mo", "4g", 0.2241, 0.0858, 0.6627], ["Mo", "4g", 0.3352, 0.0821, 0.3678], ["Mo", "4g", 0.4536, 0.0893, 0.5819], ["O", "2a", 0, 0, 0], ["O", "2e", 0, 0.4955, 0.25], ["O", "4g", 0.0625, 0.0036, 0.3547], ["O", "4g", 0.1099, 0.0074, 0.7062], ["O", "4g", 0.1145, 0.4955, 0.9571], ["O", "4g", 0.1707, 0.0027, 0.5586], ["O", "4g", 0.2285, 0.4911, 0.1648], ["O", "4g", 0.2352, 0.0042, 0.4203], ["O", "4g", 0.2864, 0.0117, 0.2691], ["O", "4g", 0.3399, 0.4938, 0.8711], ["O", "4g", 0.3469, 0.0131, 0.6214], ["O", "4g", 0.4218, 0.002, 0.4697], ["O", "4g", 0.454, 0.4867, 0.0781], ["O", "4g", 0.4605, 0.0115, 0.8349]]}}, "values": {"formation_energy_eV_per_atom": -2.093, "energy_above_hull_meV_per_atom": 0, "cohesive_energy_eV_per_atom": 5.65, "band_gap_eV": 0.0, "states_at_fermi_level_per_eV_per_atom": 0.03, "unenhanced_sommerfeld_coefficient_mJ_per_K2_per_mol_of_atoms": 0.08, "density_g_per_cm3": 4.24, "volume_Å3_per_atom": 14.31, "magnetic_order": "none", "dimensions_of_bonding": 3, "is_polar": false, "nearest_neighbours_Å": {"Mo–O": 1.7}, "neighbours": {"Mo1": "6 O (1 at 1.70, 4 at 1.92 and 1 at 2.38 Å) [MoO₆ octahedron, uneven bonds, angles 79 to 101°]", "Mo2, Mo3 and Mo4": "6 O (5 at 1.70 to 2.08 and 1 at 2.38 Å) [MoO₆ octahedron, uneven bonds, angles 72 to 103°]", "Mo5": "6 O at 1.71 to 2.37 Å [MoO₆ octahedron, uneven bonds, angles 73 to 104°]", "O1, O3, O4, O6, O8 and O9": "2 Mo at 1.80 to 1.99 Å (171 to 180° apart)", "O2, O5, O7, O10 and O13": "2 Mo (1 at 1.70 to 1.71 and 1 at 2.37 to 2.38 Å) (174 to 180° apart)", "O11": "2 Mo at 1.78 and 2.03 Å (160° apart)", "O12": "3 Mo (1 at 1.94, 1 at 2.08 and 1 at 2.16 Å)", "O14": "2 Mo at 1.83 and 2.00 Å (115° apart)"}, "shortest_distances_of_other_pairs_Å": {"Mo–Mo": 3.22}, "lowest_mixture_of_other_formulas": [{"formula": "Mo8O23", "space_group": "P2/c", "share_of_atoms": 0.886, "formation_energy_eV_per_atom": -2.095, "structure_is_from": "the Materials Project"}, {"formula": "MoO3", "space_group": "P2_1/c", "share_of_atoms": 0.114, "formation_energy_eV_per_atom": -2.069, "structure_is_from": "the Materials Project"}], "energy_above_that_mixture_meV_per_atom": -1}, "measured": ["Measured on Mo9O26 (phase not stated): formation enthalpy -6531 kJ/mol.", "Measured on Mo9O26 (phase not stated): formation enthalpy -6585.8 kJ/mol (298 K).", "Measured on Mo9O26 (phase not stated): formation enthalpy -6531 kJ/mol, or -1.934 eV/atom.", "Measured: volume 13.86 Å³/atom (diffraction)."], "notes_on_the_results": {"notes": ["The states at the Fermi level are averaged over about 0.1 eV. Its bands overlap so little that this average may be what gives it most of them, so they and the Sommerfeld coefficient are only rough.", "In r²SCAN+U the crystal comes out ferrimagnetic instead.", "Through their 6 O, Mo1 to Mo3 each share corners with 6 Mo (Mo–O–Mo 160 to 180°). Through its 6 O, Mo4 shares an edge with 1 Mo, and corners with 5 Mo (Mo–O–Mo 149 to 175°). Through its 6 O, Mo5 shares edges with 2 Mo, and corners with 4 Mo (Mo–O–Mo 149 to 176°).", "The strongest bonds, judged by their lengths, form a three-dimensional network, which would be layers without the Mo–O bonds of 2.37 Å or more.", "The MoO₃ in the mixture lies 28 meV per atom below a measured form, which is in space group Pnma (COD 9014987).", "Another structure of this formula, one from the Materials Project in space group C2/c, is level with the crystal, and has nearly the same volume.", "The relaxed crystal is itself among the listed phases, one from the Materials Project, and the Materials Project or the COD lists a sample in its space group.", "No lower state came from starting with parallel or opposed spins.", "Any gap is under 0.05 eV, as the valence and conduction bands touch or nearly do.", "Its bands, in r²SCAN, touch or overlap only slightly, and that functional can close a real gap."]}, "run_times": {"relaxation_and_ground_state": ["The learned potential PET-MAD, first guess at the structure, which DFT may not use (70 atoms): 28 s on 4 vCPUs (AMD EPYC).", "r²SCAN single point, 2 runs (70 atoms, spin-polarised): 73 s (24 k-points, light settings) and 1.9 min (12 k-points) on 4 vCPUs (AMD EPYC 9R45).", "r²SCAN single point, 10 runs: from 13 s (70 atoms, 24 k-points, light settings) to 99 s (140 atoms, 12 k-points, spin-polarised, light settings) on 16 vCPUs, summing to 7.7 min.", "r²SCAN single point, 3 runs (70 atoms, 24 k-points, spin-polarised, light settings): 3 to 4 s each on one H100 GPU, summing to 10 s.", "r²SCAN relaxation (70 atoms, 48 k-points, 7 steps): 76 s on 16 vCPUs (AMD EPYC).", "r²SCAN single point with band energies, 2 runs (70 atoms, 48 k-points): 56 s (bands at 25 k-points) and 2.0 min (bands at 93 k-points) on 16 vCPUs (AMD EPYC).", "Together these used 3.4 vCPU-hours and 10 s of an H100."]}}